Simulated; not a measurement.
{"property": "migration barrier of a dopant or an impurity", "host": "Al2O3", "host_structure": "corundum", "guest": "Ni", "defect": "interstitial Ni", "charge": 2, "unpaired_electrons": 2, "choice_of_charge": "A rough first look in r²SCAN tried the charges +2, +1 and 0. This one was taken as the lowest of those over part of the gap. It needn't be the stable one at a given Fermi level.", "definition": "The highest point of the lowest path that was found on which the guest can travel without end in at least one direction, counted from the defect's lowest form (a form is a relaxed local minimum), at a fixed charge and spin. As for diffusion in equilibrium, the path needn't pass through that form, though a guest that starts there has to get out of it first. The guest may take a host atom's site while that atom stays beside it (within 3.3 Å for the lowest form, unless the path has a lower one, and about 4.7 Å on the way, or 0.3 Å more in the larger cell). It leaves out the energy to form the defect, and any trapping at others.", "method": "Plane-wave PAW DFT in our DFT code, on the host's r²SCAN lattice, with the supercell fixed and all atoms free. Forms were relaxed from many starts and joined by climbing-image elastic bands, in r²SCAN at 420 eV, in 80 sites with one mean-value k-point. The search then went on from its low forms and hops in 270 sites with the Γ point. In all it took 84 relaxations and 63 bands in r²SCAN. r²SCAN's barrier is from single points on the deciding structures, at 520 eV with one mean-value k-point. HSE06's adds to each of those the change from r²SCAN to HSE06 in the 80-site cell, where both relaxed the forms and the bands. HSE06 had no search of its own. The number of unpaired electrons was held, and a path on which it changes could be lower. A charged cell has a uniform background, and no correction, which would nearly cancel in a barrier. There is no zero-point, thermal, spin–orbit or added dispersion term.", "known_errors": "Against measured barriers of interstitials, r²SCAN missed 13 in covalent semiconductors, mostly silicon, by 0.11 eV on average (at worst 0.75 too low); 5 of H, Li and He in TiO₂, SnO₂ and In₂O₃ by 0.42 eV on average (at worst 1.15 too low); and 10 loosely measured ones, most in nitrides, by 0.43 eV on average (at worst 1.15 too low). HSE06 did about as well. None was of a halogen or in HfO₂, ZrO₂ or Al₂O₃, and a measured barrier can include trapping or be along a harder direction. The search can miss a lower form or path. A second one, with other random starts and twice the effort, moved 3 of 97 barriers by over 0.1 eV. VASP, on the same structures, came within 0.02 eV of 18 r²SCAN barriers of closed-shell defects in hosts with a gap, on average, and 0.11 at worst.", "doubts": ["Some of these results are doubtful; see the notes after them."], "migration_barrier_eV": {"r2SCAN": 3.44, "HSE06": 3.23}, "r2SCAN_barrier_is_for_travel": "in all three dimensions", "directions": {"about": "These are r²SCAN's as relaxed, and those by extent count from form A. Directions and planes are in the conventional cell, and stand for their equivalents, which together may span more dimensions than one path does. All but the lowest had a lighter search, and so are upper bounds.", "r2SCAN_barriers_by_extent_of_travel_eV": {"in all three dimensions": 3.44}}, "path": {"about": "Structures and energies here are r²SCAN's as relaxed, before the final single points, and energies count from form A. A letter stands for all of a form's copies by symmetry, and a hop may be taken either way. Up to five of the lowest forms are listed, with those on the path. Other atoms than those named may lie well off their sites.", "forms": {"A": {"r2SCAN_energy_eV": 0.0, "is": "Ni between the sites. Nearest to the guest are 6 O at 1.97 Å and 2 Al at 2.25 Å."}, "B": {"r2SCAN_energy_eV": 0.55, "is": "Ni 0.4 Å from a site of Al, with a displaced Al atom 2.2 Å from it. Nearest to the guest are 6 O at 1.91 to 2.07 Å and 1 Al at 2.22 Å."}, "C": {"r2SCAN_energy_eV": 1.03, "is": "Ni on a site of Al, with a displaced Al atom 2.8 Å from it. Nearest to the guest are 6 O at 1.93 to 2.16 Å."}, "D": {"r2SCAN_energy_eV": 1.73, "is": "Ni between the sites. Nearest to the guest are 6 O at 1.94 to 2.02 Å and 2 Al at 2.25 to 2.26 Å."}, "E": {"r2SCAN_energy_eV": 1.98, "is": "Ni 0.4 Å from a site of Al, with a displaced Al atom 2.2 Å from it. Nearest to the guest are 6 O at 1.89 to 2.06 Å and 1 Al at 2.25 Å."}}, "hops": [{"hop": 1, "between": ["A", "D"], "largest_moves": "Al by 1.5 Å", "r2SCAN_energies_along_it_eV": [0.0, 0.47, 1.46, 1.94, 1.73]}, {"hop": 2, "between": ["B", "D"], "largest_moves": "Ni by 2.7 Å", "r2SCAN_energies_along_it_eV": [0.55, 1.23, 2.9, 3.06, 3.44, 2.18, 1.73], "is_the_highest": true, "its_moments_or_occupations_change_on_the_way": true}], "a_sequence_of_hops_that_repeats": [1, 2, 2, 1], "at_the_highest_saddle": "Nearest to the guest are 4 O at 1.79 to 2.09 Å.", "in_HSE06": "Its value is from another path than this one, which comes close in r²SCAN."}, "r2SCAN_as_relaxed_by_sites_in_the_supercell_eV": {"80": 3.37, "270": 3.44, "80, for the larger cell's form and saddle": 3.37}, "structures": {"about": "The cells are the host's r²SCAN ones. The atoms are those within 4.5 Å of the guest, in Å from it, as r²SCAN relaxed them. The saddle needn't lie beside the lowest form.", "space_group": "R-3c (167)", "conventional_cell_ang": [[4.759, 0.0, 0.0], [-2.379, 4.121, 0.0], [0.0, 0.0, 12.995]], "supercell_ang": [[-7.138, -12.364, 0.0], [-7.138, 12.364, 0.0], [0.0, -8.242, -12.995]], "lowest_form": ["Ni 0.00 0.00 0.00", "O -1.63 -0.06 -1.11", "O -0.87 1.38 1.11", "O 0.87 -1.38 -1.11", "O -0.76 -1.44 1.11", "O 0.76 1.44 -1.11", "O 1.63 0.06 1.11", "Al 0.00 0.00 -2.25", "Al 0.00 0.00 2.25", "Al -0.01 -2.82 -0.25", "Al 0.01 2.82 0.25", "Al 2.45 1.40 -0.25", "Al 2.44 -1.42 0.25", "Al -2.44 1.42 -0.25", "Al -2.45 -1.40 0.25", "O -3.09 0.12 1.08", "O -1.65 -2.62 -1.08", "O -1.44 2.74 -1.08", "O 3.09 -0.12 -1.08", "O 1.44 -2.74 1.08", "O 1.65 2.62 1.08", "O -0.76 -1.26 -3.31", "O -1.47 0.02 3.31", "O 1.48 -0.03 -3.31", "O -0.72 1.29 -3.31", "O 0.72 -1.29 3.31", "O 0.76 1.26 3.31", "Al -2.40 -1.40 -2.43", "Al 2.41 -1.38 -2.43", "Al -0.01 2.78 -2.43", "Al -2.41 1.38 2.44", "Al 0.01 -2.78 2.43", "Al 2.41 1.40 2.43", "O -3.83 -1.37 -1.08", "O -3.10 2.63 1.08", "O 0.73 4.00 -1.08", "O 3.10 -2.63 -1.08", "O -0.73 -4.00 1.08", "O 3.83 1.37 1.08", "O 0.74 -4.25 -1.09", "O -4.04 1.49 -1.09", "O -0.74 4.25 1.09", "O 3.31 2.76 -1.09", "O -3.31 -2.76 1.09", "O 4.04 -1.49 1.09"], "highest_saddle": ["Ni 0.00 0.00 0.00", "O 1.04 -0.62 1.32", "O 0.06 1.08 -1.45", "O -1.48 0.91 0.91", "O 0.22 -1.73 -1.15", "Al -0.69 -0.55 2.13", "Al -0.77 -0.48 -2.26", "Al -0.63 2.47 0.18", "O -1.39 -1.91 1.02", "O 0.90 2.17 1.06", "Al 1.81 -1.88 0.22", "O -2.30 -0.53 -1.23", "O 2.45 -0.56 -1.23", "Al 1.80 0.97 -1.94", "Al 1.76 0.92 2.23", "Al -3.05 0.95 -0.36", "Al -0.66 -3.20 -0.31", "O 0.06 0.77 3.21", "O -2.10 2.32 -1.19", "O 0.89 -0.38 -3.31", "O 0.79 -3.22 0.98", "O 3.23 0.90 1.10", "Al -3.04 -1.82 0.15", "Al -0.74 2.35 -2.57", "Al 1.77 -1.86 -2.51", "O 2.63 2.37 -1.24", "O 0.00 -1.79 3.29", "O 0.06 3.59 -1.19", "O -1.41 0.82 -3.45", "O -3.74 -0.32 0.98", "O -2.16 -0.43 3.20", "Al -3.08 0.93 2.33", "O -2.30 -3.05 -1.19", "Al -0.66 -3.25 2.34", "O 3.43 -1.94 0.99", "O -1.41 -1.70 -3.42", "O 2.44 -3.07 -1.17", "O 1.02 2.31 -3.31", "O 2.66 -0.45 3.21", "O -1.42 3.84 0.99", "Al -3.09 -1.83 -2.52", "Al 1.70 3.65 1.83", "O -3.73 2.18 0.98"]}, "notes_on_the_results": {"doubts": ["By the program's test, r²SCAN's top is a crossing of two electronic states, and not a smooth saddle."]}, "warnings_in_any_run_including_those_set_aside": {"cutoff_below_recommended": "The cutoff of 420 eV is below the recommended 500 eV.", "changed_orbitals": "An atom's p, d or f electrons moved to other orbitals or atoms between two SCF runs.", "lost_moment": "An atom or the cell lost its initial magnetic moment.", "changed_spin": "The magnetic moment of an atom or the cell changed by 0.3 Bohr magnetons between two SCF runs.", "neb_electronic_states": "The barrier may be based on energies from two different electronic states.", "neb_end_point": "The first end point is at least 0.486 eV higher than another geometry on the same side of the energy maximum, so the barrier from this end point is underestimated.", "band_order_not_read": "Two electronic states cross at the path's highest point.", "barrier_in_doubt": "Irregular forces or failed SCFs left it unclear whether the highest-energy image is a first-order saddle point."}, "run_times": ["a first look at one charge, with several r²SCAN relaxations side by side, in our DFT code (81 atoms): 215 s on 16 vCPUs (AMD EPYC).", "a stretch of the search, which is many r²SCAN relaxations and elastic bands, in our DFT code, 4 runs (81 to 271 atoms): 945 to 6,121 s each on 16 vCPUs (AMD EPYC).", "r²SCAN single point, in our DFT code, 4 runs (81 atoms): 10 to 17 s each on 16 vCPUs (AMD EPYC).", "r²SCAN single point, at the higher cutoff and on the finer mesh, in our DFT code, 3 runs (271 atoms): 117 to 132 s each on 16 vCPUs (AMD EPYC).", "relaxations in r²SCAN and then in HSE06, in our DFT code (81 atoms): 80 s on 16 vCPUs (AMD EPYC).", "elastic bands in r²SCAN and then in HSE06, with their ends' relaxations, in our DFT code, 2 runs (81 atoms): 768 to 831 s each on 16 vCPUs (AMD EPYC).", "HSE06 single point, in our DFT code (81 atoms): 76 s on 16 vCPUs (AMD EPYC)."]}